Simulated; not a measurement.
{"property": "binding energies and charge levels of a defect pair", "host": "monoclinic HfO₂", "formula": "HfO2", "space_group": "P2_1/c", "defect": "C on a site of O next to C on a site of O", "symbol": "C_O–C_O", "method": "The defects' values and the gaps are calculated by DFT, and not measured. The main ones are the hybrid HSE06's, with PBE0's and r²SCAN's beside them where those were obtained. The program is the DFT code, a plane-wave PAW code, at 420 eV, with one mean-value k-point in each supercell. In every functional the cell is held at r²SCAN's lattice, and the host's sites and the distances between them are r²SCAN's. At each charge r²SCAN relaxed many starts in the small cell (sites, bonds made or broken, spins and random moves), and the best of those in the main cell. HSE06 then relaxed the best few at the charges that might be stable, with further starts where a carrier might settle on one atom. PBE0, whose gap is wider, relaxed HSE06's lowest states again. Charged cells have Kumagai and Oba's correction (Phys. Rev. B 89, 195205), by our own code, with the static permittivity. Band edges are the perfect crystal's in the same functional, a hybrid's from a coarse mesh plus r²SCAN's change to a fine one, and they aren't shifted to the measured gap. As a check of the size, r²SCAN's lowest structures were relaxed again in the large cell. There is no spin–orbit coupling, dispersion term or vibrational energy. Each run's spin is collinear and fixed. Open shells with no net spin were tried only on dangling bonds in a covalent crystal, or where some moments had turned over by themselves. Holes on separate anions were mostly tried only with parallel spins, so their net spin is undecided.", "known_error": "Against 60 measured levels of pairs, most of them in Si and none a deep one in an oxide, this method's HSE06 missed by 0.09 eV on average and by at most 0.42, so close levels or spins may be in the wrong order, and 14 of the 60 came out metastable or at or beyond a band's edge. Against 18 measured binding energies HSE06 missed by 0.21 eV on average and by at most 0.74, nearly always binding too strongly. Other functionals' values weren't checked against measurements. Levels in wide-gap oxides and nitrides are probably less sure, since they move with the share of exact exchange. The large cell moved about 95% of r²SCAN's levels and bindings by 0.09 eV or less, though it tends to move a layered host's further. Searching 61 defects again, with three times the random moves, found a lower state in HSE06 for 5 of them, by 0.2 to 0.5 eV, and at 7 of 183 stable charges.", "definitions": "The two parts are nearest neighbours of their kinds of site, except where an atom has left its site and joins them, and an interstitial lies beside its partner or on an atom beside it. A binding energy is the separate parts' energy less the pair's, so it's positive where they attract. At a fixed charge the parts share it in the cheapest way that their counted states allow, which may leave a hole (h⁺) or an electron (e⁻) to the crystal. At a given Fermi level each has its own stable charge, and electrons come and go at that level. A neutral defect is the lowest of its neutral state and its charged ones with their carriers given to the crystal, at the band's edge or self-trapped. Each charge has the lowest sites, shape and spin that were found for it, so a level may join states on unlike sites. Levels are thermodynamic. Stable charges, structures and unlabelled values are HSE06's. A level at or just beyond an edge is of a localised state, and may lie inside the real gap, above all where HSE06's is too narrow. Another functional's values are for the same charges, from its own valence band, and may lie outside its own gap. They're left out where no such state was obtained in it, or its lowest isn't counted. A state isn't counted if a carrier has over 30% of its weight spread on the far half of the atoms, so shallow, hydrogen-like levels are missing, and such a donor or acceptor shows as charged across the gap. Nor is one in which the host breaks down at an extreme charge, by joining its anions with more holes than the parts bring or by further atoms leaving their sites, though most that have a milder charge's shape do count, as do most pairs with v_O at +2. Such states weren't searched in full. A state's energy is its cell's less the perfect cell's, with its electrons exchanged at the valence band's top and no reservoir for its atoms. Its nearest atoms are in Å from its middle. An atom's moment is the spin in its share of the cell, which can be a neighbour's dangling bond's. A small v is a vacancy.", "notes_with_values_in_HSE06_unless_they_name_another_method": ["Some of these results are doubtful; see the notes after them."], "band_gap_eV": {"HSE06": 5.69, "PBE0": 6.45, "r2SCAN": 4.59}, "binding_energies": {"at_fixed_charge": [{"reaction": "C_O(+4) + C_O(+4) → C_O–C_O(+8)", "doubt": "Undecided, since in HSE06 it would move by +1.2 eV with the rearranged states that aren't counted.", "binding_eV": {"HSE06": -2.32, "PBE0": -2.33, "r2SCAN": -2.28, "r2SCAN_in_the_large_cell": -2.37}}, {"reaction": "C_O(+3) + C_O(+3) → C_O–C_O(+6)", "binding_eV": {"HSE06": 2.23, "PBE0": 2.21, "r2SCAN": 2.02, "r2SCAN_in_the_large_cell": 2.13}}, {"reaction": "C_O(+1) + C_O(+3) → C_O–C_O(+4)", "binding_eV": {"HSE06": 4.28, "PBE0": 4.27, "r2SCAN": 4.13, "r2SCAN_in_the_large_cell": 4.15}}, {"reaction": "C_O(+1) + C_O(+1) → C_O–C_O(+2)", "binding_eV": {"HSE06": 6.24, "PBE0": 6.25, "r2SCAN": 6.25, "r2SCAN_in_the_large_cell": 6.22}}, {"reaction": "C_O(0) + C_O(+1) → C_O–C_O(+1)", "binding_eV": {"HSE06": 5.77, "PBE0": 5.8, "r2SCAN": 5.8, "r2SCAN_in_the_large_cell": 5.79}}, {"reaction": "C_O(-1) + C_O(+1) → C_O–C_O(0)", "binding_eV": {"HSE06": 4.98, "PBE0": 4.98, "r2SCAN": 4.79, "r2SCAN_in_the_large_cell": 4.79}}, {"reaction": "C_O(-2) + C_O(+1) → C_O–C_O(-1)", "binding_eV": {"HSE06": 3.81, "PBE0": 3.81, "r2SCAN": 3.75, "r2SCAN_in_the_large_cell": 3.76}}, {"reaction": "C_O(-1) + C_O(-1) → C_O–C_O(-2)", "binding_eV": {"HSE06": 2.53, "PBE0": 2.52, "r2SCAN": 2.28, "r2SCAN_in_the_large_cell": 2.29}}, {"reaction": "C_O(-2) + C_O(-2) → C_O–C_O(-4)", "binding_eV": {"HSE06": -1.09, "PBE0": -1.09, "r2SCAN": -1.06, "r2SCAN_in_the_large_cell": -1.07}}], "by_fermi_level_in_HSE06": [{"fermi_level": "the host's own trapped hole's", "reaction": "C_O(+6) + C_O(+6) + 4 e⁻ → C_O–C_O(+8)", "doubt": "Undecided, since in HSE06 it would move by +1.2 eV with the rearranged states that aren't counted.", "binding_eV": {"HSE06": -10.15}}, {"fermi_level": "mid-gap", "reaction": "C_O(+3) + C_O(+3) + 4 e⁻ → C_O–C_O(+2)", "binding_eV": {"HSE06": 6.14}}, {"fermi_level": "the conduction band's bottom", "reaction": "C_O(-2) + C_O(-2) → C_O–C_O(-4)", "binding_eV": {"HSE06": -1.09}}], "between_neutral_defects_in_HSE06": {"binding_eV": {"HSE06": 5.19}, "with_their_carriers_in_the_crystal": []}, "further_apart_in_r2SCAN": {"charge": -4, "about": "Some pairings beyond nearest neighbours, on the nearest pair's kinds of site, each relaxed once at its spin, with no search. A negative energy means that it's bound more strongly.", "pairings": [{"sites_apart_Å": 3.64, "energy_above_the_nearest_pair_eV": {"r2SCAN": -0.25}}, {"sites_apart_Å": 3.64, "energy_above_the_nearest_pair_eV": {"r2SCAN": -0.24}}, {"sites_apart_Å": 3.84, "energy_above_the_nearest_pair_eV": {"r2SCAN": -0.3}}, {"sites_apart_Å": 3.84, "energy_above_the_nearest_pair_eV": {"r2SCAN": -0.29}}]}}, "stable_charges_in_HSE06": [8, 6, 4, 2, 1, 0, -1, -2, -4], "charge_transition_levels": [{"transition": "(+8/+6)", "above_valence_band_eV": {"HSE06": 0.35, "PBE0": 0.72, "r2SCAN": -0.41, "r2SCAN_in_the_large_cell": -0.49}, "below_conduction_band_in_HSE06_eV": 5.34}, {"transition": "(+6/+4)", "above_valence_band_eV": {"HSE06": 1.84, "PBE0": 2.22, "r2SCAN": 1.0, "r2SCAN_in_the_large_cell": 1.04}, "below_conduction_band_in_HSE06_eV": 3.85}, {"transition": "(+4/+2)", "above_valence_band_eV": {"HSE06": 1.89, "PBE0": 2.26, "r2SCAN": 0.99, "r2SCAN_in_the_large_cell": 1.01}, "below_conduction_band_in_HSE06_eV": 3.8}, {"transition": "(+2/+1)", "above_valence_band_eV": {"HSE06": 3.54, "PBE0": 3.93, "r2SCAN": 2.76, "r2SCAN_in_the_large_cell": 2.76}, "below_conduction_band_in_HSE06_eV": 2.15}, {"transition": "(+1/0)", "above_valence_band_eV": {"HSE06": 3.66, "PBE0": 4.06, "r2SCAN": 3.0, "r2SCAN_in_the_large_cell": 3.0}, "below_conduction_band_in_HSE06_eV": 2.02}, {"transition": "(0/-1)", "above_valence_band_eV": {"HSE06": 4.13, "PBE0": 4.52, "r2SCAN": 3.3, "r2SCAN_in_the_large_cell": 3.31}, "below_conduction_band_in_HSE06_eV": 1.56}, {"transition": "(-1/-2)", "above_valence_band_eV": {"HSE06": 4.26, "PBE0": 4.66, "r2SCAN": 3.5, "r2SCAN_in_the_large_cell": 3.51}, "below_conduction_band_in_HSE06_eV": 1.42}, {"transition": "(-2/-4)", "above_valence_band_eV": {"HSE06": 4.77, "PBE0": 5.16, "r2SCAN": 3.93, "r2SCAN_in_the_large_cell": 3.96}, "below_conduction_band_in_HSE06_eV": 0.92}], "levels_of_metastable_charges_between": [{"transition": "(+8/+7)", "above_valence_band_eV": {"HSE06": 0.67, "r2SCAN": -0.24}, "below_conduction_band_in_HSE06_eV": 5.02}, {"transition": "(+7/+6)", "above_valence_band_eV": {"HSE06": 0.02, "r2SCAN": -0.58}, "below_conduction_band_in_HSE06_eV": 5.66}, {"transition": "(+6/+5)", "above_valence_band_eV": {"HSE06": 2.93, "r2SCAN": 1.99}, "below_conduction_band_in_HSE06_eV": 2.75}, {"transition": "(+5/+4)", "above_valence_band_eV": {"HSE06": 0.75, "r2SCAN": 0.02}, "below_conduction_band_in_HSE06_eV": 4.94}, {"transition": "(+4/+3)", "above_valence_band_eV": {"HSE06": 2.91, "r2SCAN": 1.93}, "below_conduction_band_in_HSE06_eV": 2.78}, {"transition": "(+3/+2)", "above_valence_band_eV": {"HSE06": 0.87, "r2SCAN": 0.06}, "below_conduction_band_in_HSE06_eV": 4.82}, {"transition": "(-2/-3)", "above_valence_band_eV": {"HSE06": 5.6, "r2SCAN": 4.65}, "below_conduction_band_in_HSE06_eV": 0.09}, {"transition": "(-3/-4)", "above_valence_band_eV": {"HSE06": 3.94, "r2SCAN": 3.21}, "below_conduction_band_in_HSE06_eV": 1.75}], "parts_alone": {"C_O": {"stable_charges_in_HSE06": [6, 4, 3, 1, -2], "charge_transition_levels": [{"transition": "(+6/+4)", "above_valence_band_eV": {"HSE06": 2.06, "PBE0": 2.44, "r2SCAN": 1.26, "r2SCAN_in_the_large_cell": 1.26}, "below_conduction_band_in_HSE06_eV": 3.62}, {"transition": "(+4/+3)", "above_valence_band_eV": {"HSE06": 2.62, "PBE0": 3.0, "r2SCAN": 1.74, "r2SCAN_in_the_large_cell": 1.76}, "below_conduction_band_in_HSE06_eV": 3.07}, {"transition": "(+3/+1)", "above_valence_band_eV": {"HSE06": 2.87, "PBE0": 3.25, "r2SCAN": 2.06, "r2SCAN_in_the_large_cell": 2.05}, "below_conduction_band_in_HSE06_eV": 2.82}, {"transition": "(+1/-2)", "above_valence_band_eV": {"HSE06": 2.97, "PBE0": 3.36, "r2SCAN": 2.19, "r2SCAN_in_the_large_cell": 2.2}, "below_conduction_band_in_HSE06_eV": 2.72}], "levels_of_metastable_charges_between": [{"transition": "(+6/+5)", "above_valence_band_eV": {"HSE06": 2.76, "r2SCAN": 1.94}, "below_conduction_band_in_HSE06_eV": 2.93}, {"transition": "(+5/+4)", "above_valence_band_eV": {"HSE06": 1.36, "r2SCAN": 0.58}, "below_conduction_band_in_HSE06_eV": 4.32}, {"transition": "(+3/+2)", "above_valence_band_eV": {"HSE06": 2.95, "PBE0": 3.33, "r2SCAN": 2.12, "r2SCAN_in_the_large_cell": 2.11}, "below_conduction_band_in_HSE06_eV": 2.74}, {"transition": "(+2/+1)", "above_valence_band_eV": {"HSE06": 2.79, "PBE0": 3.17, "r2SCAN": 1.99, "r2SCAN_in_the_large_cell": 1.99}, "below_conduction_band_in_HSE06_eV": 2.9}, {"transition": "(+1/0)", "above_valence_band_eV": {"HSE06": 3.08, "PBE0": 3.48, "r2SCAN": 2.31, "r2SCAN_in_the_large_cell": 2.32}, "below_conduction_band_in_HSE06_eV": 2.61}, {"transition": "(0/-1)", "above_valence_band_eV": {"HSE06": 2.87, "PBE0": 3.24, "r2SCAN": 1.99, "r2SCAN_in_the_large_cell": 2.0}, "below_conduction_band_in_HSE06_eV": 2.82}, {"transition": "(-1/-2)", "above_valence_band_eV": {"HSE06": 2.96, "PBE0": 3.36, "r2SCAN": 2.26, "r2SCAN_in_the_large_cell": 2.28}, "below_conduction_band_in_HSE06_eV": 2.73}]}}, "states": [{"method": "HSE06", "charge": 8, "stable_for_fermi_levels_eV": [0.0, 0.35], "net_spin_μB": 0, "structure": "One C lies between the sites, with 2 O at 1.39 to 1.47 Å, 1 C at 1.47 Å and 3 Hf at 2.41 to 2.60 Å. One C lies between the sites, with 2 O at 1.26 to 1.27 Å, 1 C at 1.47 Å and 3 Hf at 2.62 to 2.77 Å. A 3-fold site of O is empty, 3.90 Å from the C and 4.98 Å from the C. A 3-fold site of O is empty, 1.62 Å from the C and 2.33 Å from the C. The two empty sites are 2.83 Å apart. Those two atoms are 1.47 Å apart.", "energy_eV": {"HSE06": 625.454}, "of_which_Kumagai_Oba_correction_eV": 5.608, "nearest_atoms": ["C -0.45 0.66 0.85", "C -0.18 2.05 0.46", "O -0.01 2.39 -0.75", "O -0.13 2.93 1.37", "O -0.12 0.50 2.19", "O -1.90 0.45 0.76", "O -0.16 -2.08 0.87", "Hf -1.36 -1.15 -0.44", "O -1.97 -2.28 -2.02", "O 2.64 0.32 0.64", "Hf 1.39 -0.94 1.74", "Hf 1.98 -3.84 -0.84", "Hf 2.09 1.48 -1.02", "Hf -0.68 -3.40 -3.23", "O 1.00 -4.31 -2.61", "O 0.92 0.65 -2.45", "Hf -1.87 1.94 2.45", "O -2.59 2.96 0.64", "Hf -1.27 4.32 -0.47", "O 0.47 -1.81 -3.70", "O 0.57 -5.12 -0.12", "O 2.48 2.91 0.50", "O -1.74 -4.85 -1.92", "O 2.80 -2.20 -2.05", "O 2.45 -2.31 0.53", "O -1.82 0.33 -1.84"], "next_state_found": {"method": "HSE06", "higher_by_eV": {"HSE06": 0.45}, "net_spin_μB": 0, "structure": "One O lies between the sites, with 2 C at 1.30 to 2.32 Å, 3 Hf at 2.25 to 2.85 Å and 6 O at 2.32 to 2.78 Å. One C lies between the sites, with 2 O at 1.35 to 1.36 Å, 1 C at 1.36 Å and 3 Hf at 2.40 to 2.77 Å. One C lies between the sites, with 2 O at 1.30 to 1.33 Å, 1 C at 1.36 Å and 2 Hf at 2.70 to 2.79 Å. A 3-fold site of O is empty, 2.29 Å from the O, 1.67 Å from the C and 1.69 Å from the C. A 3-fold site of O is empty, 1.32 Å from the O, 2.09 Å from the C and 1.77 Å from the C. A 3-fold site of O is empty, 1.90 Å from the O, 4.11 Å from the C and 2.86 Å from the C. Of the host's other atoms, these have drawn apart: O–Hf from 2.16 to 3.14 Å."}}, {"method": "HSE06", "charge": 7, "stable_for_fermi_levels_eV": null, "net_spin_μB": 1, "structure": "One C lies between the sites, with 1 O at 1.34 Å, 1 C at 1.41 Å and 4 Hf at 2.43 to 2.78 Å. One C lies between the sites, with 2 O at 1.28 to 1.30 Å, 1 C at 1.41 Å and 3 Hf at 2.59 to 2.72 Å. A 3-fold site of O is empty, 3.93 Å from the C and 5.04 Å from the C. A 3-fold site of O is empty, 1.32 Å from the C and 2.36 Å from the C. The two empty sites are 2.83 Å apart. Those two atoms are 1.41 Å apart. Its largest moments, in μB, are 0.35 on C, 0.17 on C and 0.16 on O.", "energy_eV": {"HSE06": 626.122}, "of_which_Kumagai_Oba_correction_eV": 4.457}, {"method": "HSE06", "charge": 6, "stable_for_fermi_levels_eV": [0.35, 1.84], "net_spin_μB": 0, "structure": "One C lies between the sites, with 1 C at 1.35 Å, 1 O at 1.42 Å and 4 Hf at 2.43 to 2.70 Å. One C lies between the sites, with 2 O at 1.33 to 1.34 Å, 1 C at 1.35 Å and 3 Hf at 2.48 to 2.65 Å. A 3-fold site of O is empty, 3.89 Å from the C and 4.97 Å from the C. A 3-fold site of O is empty, 1.28 Å from the C and 2.29 Å from the C. The two empty sites are 2.83 Å apart. Those two atoms are 1.35 Å apart.", "energy_eV": {"HSE06": 626.145}, "of_which_Kumagai_Oba_correction_eV": 3.205, "nearest_atoms": ["C -0.09 0.75 0.74", "C -0.18 2.05 0.41", "O -0.10 2.50 -0.84", "O -0.39 3.01 1.32", "O -0.16 0.57 2.14", "O -2.10 -2.23 -1.87", "Hf -1.56 -1.02 -0.21", "Hf 1.85 1.41 -0.85", "Hf 1.28 -0.95 1.82", "O -0.38 -2.02 1.08", "Hf -0.89 -3.41 -3.10", "Hf 1.80 -3.89 -0.77", "O 0.81 -4.35 -2.53", "O 2.64 0.27 0.77", "O 0.74 0.59 -2.38", "O -2.61 0.33 0.91", "O 2.31 2.88 0.60", "Hf -1.45 4.23 -0.40", "Hf -1.99 1.80 2.33", "O 0.39 -5.16 -0.04", "O 0.30 -1.88 -3.64", "O -2.83 2.91 0.66", "O -1.93 -4.87 -1.81", "O 2.26 -2.34 0.59", "O -2.01 0.36 -1.69", "O 2.63 -2.26 -1.98"], "next_state_found": {"method": "HSE06", "higher_by_eV": {"HSE06": 0.28}, "net_spin_μB": 0, "structure": "One C lies between the sites, with 1 C at 1.37 Å, 1 O at 1.43 Å and 4 Hf at 2.50 to 2.81 Å. One C lies between the sites, with 2 O at 1.32 to 1.34 Å, 1 C at 1.37 Å and 3 Hf at 2.53 to 2.64 Å. A 4-fold site of O is empty, 2.13 Å from the C and 2.74 Å from the C. A 3-fold site of O is empty, 1.39 Å from the C and 2.28 Å from the C. The two empty sites are 2.99 Å apart. Those two atoms are 1.37 Å apart."}}, {"method": "HSE06", "charge": 5, "stable_for_fermi_levels_eV": null, "net_spin_μB": 1, "structure": "One C lies between the sites, with 1 C at 1.36 Å, 1 O at 1.42 Å and 4 Hf at 2.49 to 2.75 Å. One C lies between the sites, with 2 O at 1.33 to 1.34 Å, 1 C at 1.36 Å and 3 Hf at 2.50 to 2.63 Å. A 4-fold site of O is empty, 2.18 Å from the C and 2.77 Å from the C. A 3-fold site of O is empty, 1.36 Å from the C and 2.29 Å from the C. The two empty sites are 2.99 Å apart. Those two atoms are 1.36 Å apart. Its largest moments, in μB, are 0.19 on Hf and 0.19 on Hf.", "energy_eV": {"HSE06": 629.078}, "of_which_Kumagai_Oba_correction_eV": 2.318}, {"method": "HSE06", "charge": 4, "stable_for_fermi_levels_eV": [1.84, 1.89], "net_spin_μB": 0, "structure": "One C lies between the sites, with 1 C at 1.35 Å, 1 O at 1.40 Å and 3 Hf at 2.45 to 2.55 Å. One C lies between the sites, with 1 C at 1.35 Å, 1 O at 1.40 Å and 3 Hf at 2.45 to 2.55 Å. A 3-fold site of O is empty, 2.54 Å from the C and 1.51 Å from the C. A 3-fold site of O is empty, 1.50 Å from the C and 2.54 Å from the C. The two empty sites are 3.95 Å apart. Those two atoms are 1.35 Å apart.", "energy_eV": {"HSE06": 629.828}, "of_which_Kumagai_Oba_correction_eV": 1.509, "nearest_atoms": ["C 0.12 -0.65 0.16", "C -0.13 0.64 -0.16", "O 0.03 -0.89 1.54", "O -0.03 0.89 -1.54", "Hf 1.35 2.84 1.07", "Hf -1.35 -2.84 -1.07", "Hf 1.87 -0.17 -1.53", "Hf -1.87 0.17 1.53", "Hf -1.35 2.54 -1.13", "Hf 1.35 -2.54 1.13", "O -2.74 1.30 -0.06", "O 2.75 -1.30 0.06", "O 0.84 -0.99 -3.14", "O -0.84 0.99 3.14", "O 0.44 3.42 -0.73", "O -0.44 -3.42 0.73", "O -2.45 -1.30 0.14", "O 2.44 1.30 -0.13", "O 0.00 -4.15 -1.83", "O 0.00 4.15 1.83", "O 1.87 1.32 2.44", "O -1.87 -1.32 -2.44", "O -2.31 3.90 0.12", "O 2.31 -3.90 -0.12"], "next_state_found": {"method": "HSE06", "higher_by_eV": {"HSE06": 0.32}, "net_spin_μB": 0, "structure": "One C lies 0.99 Å from a 3-fold site of O, with 1 C at 1.24 Å, 3 Hf at 2.30 to 2.73 Å and 7 O at 2.49 to 2.97 Å. One C lies between the sites, with 1 C at 1.24 Å, 1 O at 1.27 Å and 3 Hf at 2.53 to 2.84 Å. A 3-fold site of O is empty, 2.02 Å from the C and 1.68 Å from the C. Those two atoms are 1.24 Å apart."}}, {"method": "HSE06", "charge": 3, "stable_for_fermi_levels_eV": null, "net_spin_μB": 1, "structure": "One C lies between the sites, with 1 C at 1.32 Å, 4 Hf at 2.32 to 2.93 Å and 7 O at 2.44 to 2.93 Å. One C lies between the sites, with 1 C at 1.32 Å, 1 O at 1.42 Å and 3 Hf at 2.39 to 2.74 Å. A 3-fold site of O is empty, 1.03 Å from the C and 2.28 Å from the C. A 3-fold site of O is empty, 2.12 Å from the C and 1.29 Å from the C. The two empty sites are 2.83 Å apart. Those two atoms are 1.32 Å apart. Its largest moments, in μB, are 0.59 on C.", "energy_eV": {"HSE06": 632.736}, "of_which_Kumagai_Oba_correction_eV": 0.854}, {"method": "HSE06", "charge": 2, "stable_for_fermi_levels_eV": [1.89, 3.54], "net_spin_μB": 0, "structure": "One C lies between the sites, with 1 C at 1.24 Å, 4 Hf at 2.34 to 3.00 Å and 6 O at 2.56 to 2.98 Å. One C lies 0.91 Å from a 3-fold site of O, with 1 C at 1.24 Å, 4 Hf at 2.35 to 2.99 Å and 7 O at 2.60 to 2.97 Å. Those two atoms are 1.24 Å apart.", "energy_eV": {"HSE06": 633.605}, "of_which_Kumagai_Oba_correction_eV": 0.375, "nearest_atoms": ["C -0.10 0.59 -0.17", "C 0.10 -0.59 0.17", "Hf -2.16 -0.15 0.68", "Hf 1.14 -2.74 0.06", "Hf 1.23 2.56 0.16", "O 2.26 1.00 -1.07", "O 0.42 -2.15 -1.88", "O -0.19 0.61 -2.78", "O 1.81 1.10 1.61", "Hf 0.68 -0.42 2.80", "O 2.06 -1.62 1.74", "O -1.11 0.55 2.38", "Hf -1.39 2.11 -2.10", "O -2.83 0.99 -0.98", "O 2.68 -1.54 -0.84", "O -2.52 -1.57 -0.81", "O 0.33 3.12 -1.67", "Hf 1.51 -0.50 -2.46"], "next_state_found": {"method": "HSE06", "higher_by_eV": {"HSE06": 0.05}, "net_spin_μB": 0, "structure": "One C lies 0.62 Å from a 3-fold site of O, with 1 C at 1.24 Å, 3 Hf at 2.27 to 2.60 Å and 7 O at 2.61 to 2.91 Å. One C lies between the sites, with 1 C at 1.24 Å, 4 Hf at 2.36 to 2.82 Å and 5 O at 2.60 to 3.01 Å. A 3-fold site of O is empty, 2.32 Å from the C and 1.16 Å from the C. Those two atoms are 1.24 Å apart."}}, {"method": "HSE06", "charge": 1, "stable_for_fermi_levels_eV": [3.54, 3.66], "net_spin_μB": 1, "structure": "One C lies 0.88 Å from a 3-fold site of O, with 1 C at 1.29 Å, 3 Hf at 2.22 to 2.67 Å and 4 O at 2.64 to 2.78 Å. One C lies 0.94 Å from a 3-fold site of O, with 1 C at 1.29 Å, 3 Hf at 2.29 to 2.62 Å and 5 O at 2.63 to 2.92 Å. Those two atoms are 1.29 Å apart. Its largest moments, in μB, are 0.27 on C, 0.26 on C and 0.17 on Hf.", "energy_eV": {"HSE06": 637.145}, "of_which_Kumagai_Oba_correction_eV": 0.097, "nearest_atoms": ["C -0.16 0.60 -0.17", "C 0.16 -0.60 0.17", "Hf -2.07 -0.23 0.58", "Hf 1.22 2.46 0.11", "Hf 1.14 -2.74 0.05", "Hf 0.67 -0.50 2.74", "O 0.42 -2.21 -1.89", "O -0.17 0.52 -2.81", "O 2.30 0.90 -1.11", "Hf -1.37 2.00 -2.10", "O 1.84 1.02 1.58", "O 2.12 -1.70 1.73", "O -1.11 0.45 2.43", "O -2.88 0.89 -1.05", "O 0.34 3.05 -1.71", "O 2.74 -1.65 -0.89", "Hf 1.53 -0.58 -2.47"], "next_state_found": {"method": "HSE06", "higher_by_eV": {"HSE06": 0.24}, "net_spin_μB": 1, "structure": "One C lies 0.55 Å from a 3-fold site of O, with 1 C at 1.30 Å, 3 Hf at 2.21 to 2.56 Å and 3 O at 2.71 to 2.84 Å. One C lies between the sites, with 1 C at 1.30 Å, 4 Hf at 2.32 to 2.75 Å and 4 O at 2.59 to 2.75 Å. A 3-fold site of O is empty, 2.31 Å from the C and 1.13 Å from the C. Those two atoms are 1.30 Å apart. Its largest moments, in μB, are 0.36 on C, 0.17 on C and 0.15 on Hf."}}, {"method": "HSE06", "charge": 0, "stable_for_fermi_levels_eV": [3.66, 4.13], "net_spin_μB": 0, "structure": "One C lies 0.69 Å from a 4-fold site of O, with 1 C at 1.38 Å, 4 Hf at 2.14 to 2.50 Å and 2 O at 2.66 to 2.74 Å. One C lies 0.49 Å from a 3-fold site of O, with 1 C at 1.38 Å, 3 Hf at 2.16 to 2.40 Å and 2 O at 2.77 to 2.80 Å. Those two atoms are 1.38 Å apart.", "energy_eV": {"HSE06": 640.808}, "of_which_Kumagai_Oba_correction_eV": 0, "nearest_atoms": ["C 0.59 0.20 0.29", "C -0.59 -0.20 -0.29", "Hf -0.44 -0.98 1.74", "Hf 0.19 1.50 -1.38", "Hf -2.70 -1.28 -0.65", "Hf 2.26 -1.30 -0.72", "Hf 1.82 1.71 1.86", "O 0.79 2.86 0.21", "O 0.77 -2.53 0.33", "O 1.74 0.20 -2.23", "O -2.14 -1.97 1.23", "O -1.58 0.59 2.29", "O 0.80 0.17 3.18", "O -1.57 -2.76 -1.40"], "next_state_found": {"method": "HSE06", "higher_by_eV": {"HSE06": 0.25}, "net_spin_μB": 0, "structure": "One C lies 0.77 Å from a 3-fold site of O, with 1 C at 1.35 Å, 3 Hf at 2.15 to 2.53 Å and 3 O at 2.65 to 2.72 Å. One C lies between the sites, with 1 C at 1.35 Å, 4 Hf at 2.28 to 2.91 Å and 5 O at 2.63 to 2.85 Å. A 3-fold site of O is empty, 2.19 Å from the C and 1.02 Å from the C. Those two atoms are 1.35 Å apart."}}, {"method": "HSE06", "charge": -1, "stable_for_fermi_levels_eV": [4.13, 4.26], "net_spin_μB": 1, "structure": "One C lies 0.58 Å from a 4-fold site of O, with 1 C at 1.47 Å, 4 Hf at 2.12 to 2.35 Å and 1 O at 2.68 Å. One C lies 0.55 Å from a 3-fold site of O, with 1 C at 1.47 Å, 3 Hf at 2.14 to 2.23 Å and 1 O at 2.72 Å. Those two atoms are 1.47 Å apart. Its largest moments, in μB, are 0.40 on C and 0.21 on C.", "energy_eV": {"HSE06": 644.937}, "of_which_Kumagai_Oba_correction_eV": 0.08, "nearest_atoms": ["C 0.61 0.24 0.33", "C -0.61 -0.24 -0.33", "Hf -0.49 -0.91 1.73", "Hf 0.08 1.52 -1.34", "Hf -2.61 -1.17 -0.63", "Hf 1.69 1.69 1.80", "Hf 2.11 -1.24 -0.71", "O 0.68 2.92 0.18", "O 0.69 -2.54 0.32", "O 1.65 0.24 -2.25", "O -2.21 -1.90 1.25", "O 0.72 0.20 3.19", "O -1.66 0.64 2.29", "O -1.69 -2.79 -1.41"], "next_state_found": {"method": "HSE06", "higher_by_eV": {"HSE06": 0.5}, "net_spin_μB": 1, "structure": "One C lies 0.39 Å from a 3-fold site of O, with 1 C at 1.43 Å, 3 Hf at 2.11 to 2.25 Å and 1 O at 2.70 Å. One C lies between the sites, with 1 C at 1.43 Å, 4 Hf at 2.24 to 2.61 Å and 4 O at 2.66 to 2.86 Å. A 3-fold site of O is empty, 2.44 Å from the C and 1.14 Å from the C. Those two atoms are 1.43 Å apart. Its largest moments, in μB, are 0.35 on C and 0.24 on C."}}, {"method": "HSE06", "charge": -2, "stable_for_fermi_levels_eV": [4.26, 4.77], "net_spin_μB": 0, "structure": "One C lies 0.46 Å from a 4-fold site of O, with 1 C at 1.55 Å, 4 Hf at 2.11 to 2.24 Å and 1 O at 2.70 Å. One C lies 0.65 Å from a 3-fold site of O, with 1 C at 1.55 Å, 4 Hf at 2.09 to 2.71 Å and 1 O at 2.67 Å. Those two atoms are 1.55 Å apart.", "energy_eV": {"HSE06": 649.202}, "of_which_Kumagai_Oba_correction_eV": 0.33, "nearest_atoms": ["C 0.61 0.28 0.37", "C -0.61 -0.28 -0.37", "Hf -2.54 -1.06 -0.65", "Hf -0.56 -0.85 1.71", "Hf -0.04 1.54 -1.29", "Hf 1.59 1.70 1.79", "Hf 1.93 -1.18 -0.70", "O 0.60 -2.55 0.33", "O 0.57 2.97 0.18", "O 1.55 0.28 -2.26", "O -2.30 -1.84 1.23", "O 0.62 0.24 3.21", "O -1.81 -2.80 -1.42"]}, {"method": "HSE06", "charge": -3, "stable_for_fermi_levels_eV": null, "net_spin_μB": 1, "structure": "One C lies on a 4-fold site of O, with 4 Hf at 2.13 to 2.21 Å, 1 C at 2.51 Å and 2 O at 2.66 to 2.76 Å. One C lies on a 4-fold site of O, with 4 Hf at 2.13 to 2.21 Å, 1 C at 2.51 Å and 2 O at 2.66 to 2.76 Å. Those two atoms are 2.51 Å apart. Its largest moments, in μB, are 0.33 on C and 0.33 on C.", "energy_eV": {"HSE06": 654.8}, "of_which_Kumagai_Oba_correction_eV": 0.819}, {"method": "HSE06", "charge": -4, "stable_for_fermi_levels_eV": [4.77, 5.69], "net_spin_μB": 0, "structure": "One C lies on a 4-fold site of O, with 4 Hf at 2.06 to 2.15 Å and 1 O at 2.67 Å. One C lies on a 4-fold site of O, with 4 Hf at 2.06 to 2.16 Å and 1 O at 2.67 Å. Those two atoms are 2.85 Å apart.", "energy_eV": {"HSE06": 658.738}, "of_which_Kumagai_Oba_correction_eV": 1.444, "nearest_atoms": ["C 0.28 1.40 0.06", "C -0.28 -1.40 -0.06", "Hf -0.86 -2.77 -1.48", "Hf 0.86 2.77 1.48", "Hf -0.83 2.34 -1.47", "Hf 0.83 -2.34 1.47", "Hf 1.22 -0.22 -1.01", "Hf -1.22 0.22 1.01", "O 2.22 -0.97 0.79", "O -2.22 0.97 -0.79", "O -0.30 4.00 -0.15", "O 0.30 -4.00 0.15", "O -0.69 -1.25 2.62", "O 0.69 1.25 -2.62", "O -0.18 1.28 2.80", "O 0.18 -1.28 -2.80", "O 2.65 1.73 1.83", "O -2.65 -1.73 -1.83"], "next_state_found": {"method": "HSE06", "higher_by_eV": {"HSE06": 0.04}, "net_spin_μB": 0, "structure": "One C lies on a 4-fold site of O, with 4 Hf at 2.06 to 2.18 Å and 1 O at 2.65 Å. One C lies on a 4-fold site of O, with 4 Hf at 2.07 to 2.18 Å and 1 O at 2.65 Å. Those two atoms are 2.72 Å apart."}}], "search": {"charges_tried": [-6, -5, -4, -3, -2, -1, 0, 1, 2, 3, 4, 5, 6, 7, 8], "r2SCAN_relaxations_in_the_small_cell": 920, "r2SCAN_relaxations_in_the_main_cell": 95, "HSE06_relaxations": 43}, "host_crystal": {"lattice": "relaxed in r²SCAN", "primitive_cell_Å": ["5.1140 0.0000 -0.0063", "0.0000 5.1815 0.0000", "-0.8642 0.0000 5.2243"], "atoms_Å": ["Hf 0.8923 0.2168 1.5230", "Hf 3.3574 4.9648 3.6950", "Hf 3.7896 2.8075 1.0828", "Hf 0.4602 2.3740 4.1351", "O -0.1845 3.8465 2.7241", "O 4.4343 1.3350 2.4938", "O 4.0022 1.2557 5.1060", "O 0.2476 3.9258 0.1120", "O 1.6318 0.8613 3.4243", "O 2.6180 4.3202 1.7937", "O 2.1859 3.4521 4.4058", "O 2.0639 1.7294 0.8121"], "static_permittivity_in_r2SCAN_xx_yy_zz": [19.8, 18.3, 15.0], "supercells": {"small": {"atoms": 96, "nearest_image_Å": 10.6}, "main": {"atoms": 144, "nearest_image_Å": 12.4, "matrix": [[-1, 2, -1], [1, 2, 1], [2, -1, -1]], "k_point": [0.23, -0.23, -0.208]}, "large": {"atoms": 288, "nearest_image_Å": 15.9}}}, "notes_on_the_results": {"notes_with_values_in_HSE06_unless_they_name_another_method": ["C_O–C_O(+8) has a charge correction of 5.6 eV, so its energy is less sure.", "C_O–C_O(+8) fits a point charge poorly, so its correction may be off by 0.5 eV, by a rough estimate.", "C_O–C_O(+6) has a charge correction of 3.2 eV, so its energy is less sure.", "C_O–C_O(+6) fits a point charge poorly, so its correction may be off by 0.3 eV, by a rough estimate.", "C_O–C_O(+4) has rearranged so that its parts' sites are 3.95 Å apart, against 2.53 Å for the nearest such sites, so its binding and levels aren't those of a plain pair on nearest sites. One on neighbouring sites was 0.32 eV higher.", "C_O–C_O(+8) has a state in which atoms of the host have joined or left their sites, which isn't counted, whether the host or a guest holds the further holes. It would lie under the less positive charges for a Fermi level below 0.93 eV. The state that is given lies 1.16 eV above it.", "C_O(+6) has more of the host's atoms off their sites than at -2, so its further carriers may be held by the rearranged host as much as by the defect.", "C_O(+6) has a charge correction of 3.3 eV, so its energy is less sure.", "C_O(+6) fits a point charge poorly, so its correction may be off by 0.2 eV, by a rough estimate.", "The search of C_O–C_O went no further than +8, its own limit, though its parts alone reach +12 in all, so near the valence band a level may be missing and the binding too weak.", "In HSE06 the host traps a hole by itself, 0.10 eV from the band's edge, so a further one that a defect holds no more than 0.05 eV deeper isn't counted."]}, "run_times": ["search of many r²SCAN relaxations, four at a time, in the small cell, 17 runs (96 atoms): 1,766 to 5,387 s each on 16 vCPUs (AMD EPYC, Intel Xeon).", "r²SCAN relaxation, in the main cell, 100 runs: 79 to 404 s each on 8 vCPUs (AMD EPYC).", "HSE06 band edges, in the primitive cell (12 atoms): 17 s on 32 vCPUs (AMD EPYC).", "r²SCAN band edges, in the primitive cell, 2 runs (12 atoms): 8 to 42 s each on 32 vCPUs (AMD EPYC).", "HSE06 relaxation, in the main cell, 44 runs: 7 to 36 s each on one H100.", "r²SCAN relaxation, in the large cell: 94 s on 32 vCPUs (AMD EPYC).", "r²SCAN relaxation, in the large cell, 9 runs: 7 to 13 s each on one H100.", "PBE0 relaxation, in the main cell, 10 runs: 7 to 10 s each on one H100.", "PBE0 band edges, in the primitive cell (12 atoms): 15 s on 32 vCPUs (AMD EPYC)."]}